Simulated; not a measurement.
{"formula": "Ba4Bi2S", "space_group": "C2/m", "property": "electric field gradients and quadrupole couplings", "method": {"name": "r²SCAN+rVV10", "program": "dft", "known_error": "In our tests on 74 crystals, 83 quadrupole couplings of various elements lay typically 10% from the measured ones, and within 25% four times in five, though small ones can be far off."}, "notes": ["The gradients are for atoms at rest. Vzz is the tensor's principal value of largest size. A coupling is the size of eQVzz/h, for the isotope's tabulated quadrupole moment Q (Stone, IAEA, INDC(NDS)-0833, 2021, and for Bi arXiv:2503.19488). A site's number counts its element's sites in the structure's order. The gradients are calculated with harder PAW data than usual, which can change the gradients at elements other than Bi by about a tenth.", "Spin–orbit coupling is left out, which can move the gradients at and beside Bi. In our tests it moved some heavy elements' by next to nothing, and Bi's in Bi₂Se₃ by over half.", "The remaining notes are on the crystal's structure and ground state.", "The ground state's two gaps alone don't show whether spin–orbit coupling has inverted the bands.", "Without spin–orbit coupling, the gap in r²SCAN+rVV10 of a compound of Pb, Bi or Po can be far wider than the real one, as it is in PbTe and Bi₂Te₃.", "With spin–orbit coupling a gap in r²SCAN+rVV10 is usually too narrow, unless the bands are inverted, so it needn't be nearer the real one than the gap without."], "values": {"sites": {"Ba1": {"Vzz_1e21_V_per_m2": -10.2, "asymmetry": 0.26, "isotope": "137Ba", "quadrupole_coupling_size_MHz": 57.9, "highest_NQR_line_MHz": 29.3}, "Ba2": {"Vzz_1e21_V_per_m2": 15.6, "asymmetry": 0.29, "isotope": "137Ba", "quadrupole_coupling_size_MHz": 89.1, "highest_NQR_line_MHz": 45.2}, "Bi": {"Vzz_1e21_V_per_m2": 19.9, "asymmetry": 0.16, "Vzz_axis": "at 54° to its shortest bond (to Ba)", "isotope": "209Bi", "quadrupole_coupling_size_MHz": 203, "highest_NQR_line_MHz": 33.8}, "S": {"Vzz_1e21_V_per_m2": -2.04, "asymmetry": 0.24, "isotope": "33S", "quadrupole_coupling_size_MHz": 3.43, "highest_NQR_line_MHz": 1.73}}}, "structure": {"cell": {"a": 13.79, "b": 4.846, "c": 9.322, "beta": 114.98}, "sites": [["Ba", "4i", 0.0767, 0, 0.3762], ["Ba", "4i", 0.3384, 0, 0.9333], ["Bi", "4i", 0.3429, 0, 0.3142], ["S", "2a", 0, 0, 0]], "relaxed_in": "r²SCAN+rVV10", "starting_structure": "a calculated one from the Alexandria database"}, "ground_state": {"method": "r²SCAN+rVV10", "program": "dft", "energy_above_hull_meV_per_atom": 93, "magnetic_order": "none"}, "notes_on_the_results": {"notes": ["By Löwdin's projections, Bi's p orbital along the axis of Vzz holds 1.30 electrons, and the two across it 1.31 each on average. These counts move charge from anions to cations, so they compare only between sites with like neighbours, and to about 0.03 electron. In our tests an imbalance of under 0.2 electron followed the gradient poorly."]}, "run_times": {"this_property": ["r²SCAN+rVV10 single point with electric field gradients (7 atoms, 144 k-points, 800 eV cutoff): 85 s on 4 vCPUs (Intel Xeon).", "r²SCAN+rVV10 single point (7 atoms, 144 k-points): 25 s on 4 vCPUs (AMD EPYC).", "Together these used 7.3 vCPU-minutes."]}}